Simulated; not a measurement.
{"property": "capture of carriers at a defect's level", "host": "β-Ga₂O₃", "formula": "Ga2O3", "space_group": "C2/m", "defect": "a vacancy of Ga next to a vacancy of O", "symbol": "v_Ga–v_O", "level": "(+1/0)", "lies_on": "site 1 of Ga's 2 kinds (4 O at a mean 1.84 Å in the crystal) and site 1 of O's 3 kinds (3 Ga at a mean 1.91 Å in the crystal)", "series": ["Capture at the levels of v_Ga–v_O in β-Ga₂O₃", "Capture at the (+1/0) level of v_Ga in β-Ga₂O₃, alone and with a neighbouring defect", "Capture at the (+1/0) level of v_O in β-Ga₂O₃, alone and with a neighbouring defect"], "method": "Every value is calculated by DFT, and not measured, in our plane-wave PAW DFT code. Each is under its method's name: the screened hybrid HSE06; DD-r²SCAN, which is r²SCAN with a share of 1/ε∞ = 0.265 of unscreened exact exchange; the middle-range hybrid HISS; or plain r²SCAN, whose gap is too narrow. The cell has 170 sites, on r²SCAN's lattice, with one mean-value k-point and smooth cutoffs centred on 510 eV (HSE06 and HISS) and 540 eV (DD-r²SCAN and r²SCAN). Each charge's start came from a search of many sites, shapes and spins in r²SCAN and HSE06, on an earlier build. HSE06 relaxed those starts. To find two states that a downhill path joins, one charge's structure is then given the other charge and relaxed. Each method relaxed both states at those spins, and followed each along the line through the minima, with closed shells kept unpolarised. Lower electronic states were searched for at both minima's structures, and not at the other points. The points take a looser SCF tolerance than the default, which moved a test's energy by under 0.2 meV. Where the carrier leaves its orbital on the defect, the difference of the two curves is extended as a straight line. Levels have Kumagai and Oba's correction (Phys. Rev. B 89, 195205), and count from that method's own band edges. The ions beyond the cell are added, as a second vibration that a point charge displaces, to the relaxation energies, Huang–Rhys factors, light, barriers and cross-sections. Cross-sections follow Alkauskas, Yan and Van de Walle (Phys. Rev. B 90, 075202), on each method's anharmonic curves. All take HSE06's electron–phonon coupling with the bands within 26 meV of the edge, uncorrected for the cell's charge, and a point charge's Sommerfeld factor at HSE06's harmonic mean mass. That analysis is by our own code. There is no spin–orbit coupling, dispersion term, vibrational entropy or narrowing of the gap by vibrations.", "lab_check": {"result": "This kind missed most of the marks that were set before it was compared with measurements. Only its levels passed. The figures are HSE06's, mostly for Si, Ge and GaN, and no gate oxide or silicon nitride was checked.", "levels": "Passed in HSE06 and DD-r²SCAN, and missed in the other two. 55 of 57 were found, and missed by 0.13 eV on average (10% of the gap), and by up to 0.67. DD-r²SCAN's missed by 0.13, HISS's by 0.18 and r²SCAN's by 0.28. Differences within a host missed by 0.14 eV, which is 90% of their mean size, though those over 0.2 eV had the right sign in 93% of pairs. The only three in oxides (Ga₂O₃ and ZnO) were all about 0.4 eV too shallow (34 to 71% of their depth). HSE06's gaps of GaN and AlN are 8% too narrow, and the other hybrids' 5 to 16% too wide. Oxides' gaps may be further off.", "relaxation_energies": "Missed. 20 were too large by 0.17 eV on average (53% of the measured mean), as an offset and not a factor, and the other hybrids' were larger still. In GaN about 0.07 eV of that comes from how the measured ones are defined. Changes within a host were good to 28%, and those over 0.1 eV had the right sign in 96% of pairs. Ten phonon energies were 37% too low, largely as they leave out the ions beyond the cell.", "light": "Missed. All 16 energies were too low, by 0.45 eV on average (17%; DD-r²SCAN's missed by 12% and HISS's by 11%) and by up to 1.3 in ZnO, though changes over 0.2 eV within a host all had the right sign. Ten widths in GaN were within 11% on average, but their order was unreliable.", "cross_sections": "Missed badly. 30 of 44 got a value. The 16 that release under three times their relaxation energy were off by a median factor of 10, and by up to 10⁵. The other 14 were off by a median factor of about 6,000, and by up to 10¹⁰ or more, nearly all too low, as were all 7 at attractive centres.", "barriers": "Missed. The cross-sections' own had a value for only 11, which missed by 0.02 eV on average, or as much as their size. Of the 16 classical barriers on the curves, 8 were under 0.1 eV, and the rest were 0.12 to 2.3 eV. So a high barrier or a small cross-section here doesn't show that the real capture is slow."}, "known_error": "A random sample, of 69 levels of 25 defects, was repeated in HSE06 in a cell about twice as large, at one k-point. In gaps over 2 eV the levels moved by 0.3% of the gap on average, the relaxation energies by 1.5% of their mean and the barriers by 5% of theirs. In narrower gaps those were 1.3%, 7% and 27%, the last mostly in a few cases. Cross-sections typically moved under twofold, but at worst by over 10⁵ (in Ge). By the later, fuller set of those repeats, about one in nine distances between the minima, and one in seven Huang–Rhys factors, moved by 10% or more. Searching 26 crossings in all coordinates changed their barriers by about 20% of their mean, and lowered 5 by over 0.1 eV. In a small cell, VASP's HSE06 repeated 172 sums of the two relaxation energies to 0.3% of their mean in the wider gaps, and to 0.5% in the narrower. In one more it ended in another electronic state, and was 55% higher. A barrier that rests on an extended curve is rough. Searching 61 defects again, with three times the random moves, found a lower state at 7 of their 183 stable charges (4%).", "definitions": "Q is the mass-weighted distance along the straight line from the higher charge's minimum (x = 0) to the lower's (x = 1). A charge's relaxation energy is its energy at the other's structure above its own minimum. Its phonon energy is from the cell's curvature along Q about that minimum, and its Huang–Rhys factor counts the phonons in its relaxation. A barrier on the curves is the least classical energy at which the two states meet, with the carrier at its band's edge. Tunnelling or a crossing off the line can make a real activation energy far lower, and a repulsive centre's field adds to it. Marcus's is (released − λ)²/4λ, for the mean relaxation energy λ, where the two are within twofold. A capture is inverted if it releases more than the final charge's relaxation energy. Light's energies are vertical ones, between the level and that band's edge. They're given where they lie in the gap and both charges keep the carrier on the defect, and don't show that it glows. A width is at half height, for a Gaussian. It takes one vibration along the line for all those in the cell, and so is narrower than they would give wherever soft and stiff ones both take part. A cross-section is for direct capture by many phonons alone, into one final structure, and is the coefficient over √(3kT/m), with the density-of-states mass. It leaves out capture through excited or hydrogen-like states, other vibrations, Auger capture and light, so a real one can be far larger. The carrier is taken to be in its band, though many oxides trap holes by themselves. A host's atom between the sites, with an empty site beside it, has sometimes just swung aside by about 1 Å, with its bonds whole. A small v is a vacancy.", "notes_with_values_in_HSE06_unless_they_name_another_method": ["In this host HSE06 traps a hole with no defect, about 0.24 eV from its band's edge. So a defect binds one only by as much as its level is deeper than that.", "Some of these results are doubtful; see the notes after them."], "band_gap_eV": {"HSE06": 4.21, "DD-r²SCAN": 5.54, "HISS": 5.39, "r²SCAN": 3.02}, "level_above_valence_band_eV": {"HSE06": 0.94, "DD-r²SCAN": 1.65, "HISS": 1.45, "r²SCAN": 0.22}, "distance_between_the_minima_u½Å": {"HSE06": 2.63, "DD-r²SCAN": 2.68, "HISS": 2.81, "r²SCAN": 2.27}, "longest_move_of_an_atom_Å": {"HSE06": 0.23, "DD-r²SCAN": 0.25, "HISS": 0.23, "r²SCAN": 0.19}, "part_of_each_relaxation_energy_from_ions_beyond_the_cell_eV": 0.3, "states": [{"charge": 1, "net_spin_μB": 2, "structure_in_HSE06": "One Ga lies between the sites, with 6 O at 1.90 to 2.03 Å. A 4-fold site of Ga is empty, 1.83 Å from the Ga. A 3-fold site of O is empty, 3.65 Å from the Ga. A 4-fold site of Ga is empty, 1.79 Å from the Ga.", "relaxation_is_a_rough_one_from_an_extended_curve_in": "r²SCAN", "relaxation_energy_eV": {"HSE06": 1.02, "DD-r²SCAN": 1.24, "HISS": 1.35, "r²SCAN": 0.72}, "phonon_energy_meV": {"HSE06": 35, "DD-r²SCAN": 35, "HISS": 34, "r²SCAN": 29}, "Huang_Rhys_factor": {"HSE06": 24.0, "DD-r²SCAN": 30.0, "HISS": 34.0, "r²SCAN": 18.0}}, {"charge": 0, "net_spin_μB": 1, "structure_in_HSE06": "One Ga lies between the sites, with 6 O at 1.96 to 2.03 Å. A 4-fold site of Ga is empty, 1.82 Å from the Ga. A 3-fold site of O is empty, 3.64 Å from the Ga. A 4-fold site of Ga is empty, 1.79 Å from the Ga.", "relaxation_energy_eV": {"HSE06": 1.5, "DD-r²SCAN": 1.59, "HISS": 1.63, "r²SCAN": 1.02}, "phonon_energy_meV": {"HSE06": 37, "DD-r²SCAN": 39, "HISS": 39, "r²SCAN": 36}, "Huang_Rhys_factor": {"HSE06": 36.0, "DD-r²SCAN": 37.0, "HISS": 38.0, "r²SCAN": 24.0}}], "electron_capture": {"reaction": "v_Ga–v_O(+1) + e⁻ → v_Ga–v_O(0)", "centre": "attractive", "energy_released_eV": {"HSE06": 3.27, "DD-r²SCAN": 3.89, "HISS": 3.94, "r²SCAN": 2.8}, "barrier_rests_on_an_extended_curve_in": "HSE06, DD-r²SCAN, HISS and r²SCAN", "Marcus's_barrier_eV": {"HSE06": 0.8, "DD-r²SCAN": 1.08, "HISS": 1.01, "r²SCAN": 1.06}, "emitted_light_eV": {"HSE06": 1.77, "DD-r²SCAN": 2.3, "HISS": 2.31, "r²SCAN": 1.78}, "its_width_at_0_K_eV": {"HSE06": 0.62, "DD-r²SCAN": 0.66, "HISS": 0.65, "r²SCAN": 0.51}, "absorbed_light_that_frees_the_carrier_eV": {"DD-r²SCAN": 5.13, "HISS": 5.29}, "doubts_on_the_cross_section": "With the coupling at v_Ga–v_O(0) instead, HSE06 gives 1.7e-22 cm², though that coupling may be another orbital's. An attractive centre often captures much faster through its hydrogen-like states.", "direct_multiphonon_cross_section_at_300_K_cm²": {"HSE06": 2.5e-21, "DD-r²SCAN": 9.2e-24, "HISS": 7.8e-24, "r²SCAN": 1.6e-23}, "its_range_among_the_hybrids_in_decades": 2.5, "in_HSE06": {"coupling_eV_per_u½Å": 0.01, "coupling_taken_at": "v_Ga–v_O(+1)", "Sommerfeld_factor_at_300_K": 7.7, "coefficient_at_300_K_cm³_per_s": 5.6e-14, "cross_section_cm²": {"150 K": 2.8e-22, "450 K": 2.1e-20}, "its_activation_energy_near_300_K_eV": 0.12}}, "hole_capture": {"reaction": "v_Ga–v_O(0) + h⁺ → v_Ga–v_O(+1)", "centre": "neutral", "energy_released_eV": {"HSE06": 0.94, "DD-r²SCAN": 1.65, "HISS": 1.45, "r²SCAN": 0.22}, "barrier_rests_on_an_extended_curve_in": "HSE06, DD-r²SCAN, HISS and r²SCAN", "barrier_on_the_curves_eV": {"HSE06": 0.01, "DD-r²SCAN": 0.03, "HISS": 0.0}, "Marcus's_barrier_eV": {"HSE06": 0.02, "DD-r²SCAN": 0.01, "HISS": 0.0, "r²SCAN": 0.12}, "emitted_light_eV": {"DD-r²SCAN": 0.41, "HISS": 0.11}, "absorbed_light_that_frees_the_carrier_eV": {"HSE06": 2.44, "DD-r²SCAN": 3.24, "HISS": 3.08, "r²SCAN": 1.24}, "doubts_on_the_cross_section": "The coupling along the line is very weak, as it is where symmetry forbids it, so other vibrations, or a band just past the edge, may carry the capture.", "direct_multiphonon_cross_section_at_300_K_cm²": {"HSE06": 6.8e-17, "DD-r²SCAN": 4.6e-17, "HISS": 1e-16, "r²SCAN": 2.3e-18}, "its_range_among_the_hybrids_in_decades": 0.3, "in_HSE06": {"coupling_eV_per_u½Å": 0.0017, "coupling_taken_at": "v_Ga–v_O(+1)", "Sommerfeld_factor_at_300_K": 1.0, "coefficient_at_300_K_cm³_per_s": 4.1e-10, "cross_section_cm²": {"150 K": 1.1e-16, "450 K": 5e-17}, "its_activation_energy_near_300_K_eV": -0.02}}, "agreement_between_methods": {"the_level_lies": {"in the gap's lower half": "HSE06, DD-r²SCAN, HISS and r²SCAN"}, "the_lower_barrier_on_the_curves_is": {"the hole's": "HSE06, DD-r²SCAN, HISS and r²SCAN"}, "the_electron's_capture_is": {"inverted": "HSE06, DD-r²SCAN, HISS and r²SCAN"}, "the_hole's_capture_is": {"not inverted": "HSE06 and r²SCAN", "inverted": "DD-r²SCAN and HISS"}, "range_of_λ_among_the_hybrids_as_percent_of_its_mean": 17}, "atoms_in_HSE06": {"orbital_that_takes_the_carrier": "By Löwdin's projections at x = 0.5 and one k-point, which can make like atoms differ, it has 42% on O5 (mostly p) and 42% on O4 (mostly p), and 1% on the half of the atoms that is furthest from the defect.", "bonds_and_near_distances_that_change_most_Å_from_+1_to_0": ["O4–O5 2.30 → 2.72", "O5–O3 3.143 → 3.016", "O5–O2 2.964 → 2.853", "O1–O4 2.936 → 2.831", "Ga6–O5 2.011 → 1.909", "Ga7–O4 2.015 → 1.914", "Ga1–O2 1.899 → 1.970", "O1–Ga1 1.901 → 1.969", "O4–Ga4 1.865 → 1.814", "Ga5–O5 1.869 → 1.818"], "shortest_distances_between_a_vacancy's_neighbours_Å": ["O–O 2.94 → 2.83 (3.04 in the perfect crystal)", "O–O 2.96 → 2.85 (3.04 in the perfect crystal)", "O–O 2.89 → 2.97 (2.96 in the perfect crystal)", "O–O 2.89 → 2.98 (2.96 in the perfect crystal)", "O–O 2.97 → 2.97 (2.96 in the perfect crystal)", "O–O 3.00 → 2.99 (2.96 in the perfect crystal)"], "columns": "atom | place at x = 0, in Å from the defect's middle | move to x = 1, in Å | moments at x = 0 and 1, in μB | Bader charges likewise", "nearest_atoms": ["Ga1 | -0.30 -0.11 -0.87 | 0.00 0.14 0.01 | 0.00 0.00 | 2.06 2.06", "O1 | -0.64 -1.40 0.49 | 0.00 0.01 -0.03 | 0.00 0.00 | -1.34 -1.34", "O2 | 0.06 -1.41 -2.21 | -0.01 0.02 0.03 | 0.01 0.01 | -1.33 -1.33", "O3 | -1.47 0.06 -4.31 | -0.03 0.01 -0.02 | 0.88 0.88 | -0.72 -0.72", "O4 | -0.57 1.53 0.27 | -0.07 -0.08 0.20 | 0.47 0.00 | -1.04 -1.34", "O5 | -0.01 1.54 -1.96 | 0.07 -0.08 -0.20 | 0.47 0.01 | -1.04 -1.33", "O6 | 1.71 0.02 -0.66 | 0.01 0.01 0.00 | 0.00 0.00 | -1.36 -1.36", "O7 | -2.30 0.03 -1.05 | -0.02 0.01 0.00 | 0.00 0.00 | -1.35 -1.35", "Ga2 | 0.45 -1.67 3.94 | 0.00 0.00 0.00 | 0.00 0.00 | 2.01 2.00", "Ga3 | 0.45 1.73 3.95 | -0.01 0.01 -0.01 | 0.00 0.00 | 2.01 2.00", "O8 | 0.32 0.05 5.03 | 0.00 0.00 0.00 | 0.00 0.00 | -1.34 -1.34", "Ga4 | 0.46 3.00 0.79 | -0.07 -0.09 -0.01 | 0.01 0.00 | 2.00 1.99", "Ga5 | -1.03 3.01 -2.48 | 0.07 -0.08 0.00 | 0.01 0.00 | 2.00 1.99", "Ga6 | 2.00 1.52 -1.92 | -0.05 0.00 -0.05 | 0.01 0.00 | 2.04 2.03", "Ga7 | -2.58 1.54 0.21 | 0.05 -0.01 0.05 | 0.01 0.00 | 2.04 2.03"]}, "curves_in_HSE06": {"columns": "x | Q in u½Å | the cell's energy in eV above its own minimum, of v_Ga–v_O(+1) | of v_Ga–v_O(0). Brackets mark a point that the curve leaves out, as one charge's electrons are changing their state there or before it, and a dash one that wasn't obtained.", "points": ["-1.40 | -3.70 | 2.640 | –", "-1.08 | -2.84 | 1.435 | –", "-0.74 | -1.95 | 0.627 | –", "-0.39 | -1.02 | 0.160 | (1.915)", "0.00 | 0.00 | 0.000 | 1.201", "0.25 | 0.66 | 0.059 | 0.676", "0.50 | 1.32 | 0.225 | 0.297", "0.75 | 1.97 | 0.472 | 0.073", "1.00 | 2.63 | (0.720) | 0.000", "1.34 | 3.54 | (0.954) | 0.135", "1.73 | 4.54 | – | 0.594", "2.12 | 5.58 | – | 1.394", "2.54 | 6.69 | – | 2.593"]}, "host_crystal": {"primitive_cell_Å": ["0.0000 3.0398 0.0000", "-1.3888 0.0000 5.6410", "6.1283 -1.5199 0.0022"], "supercell_matrix": [[-2, -2, -1], [-4, 1, 0], [1, -1, -2]], "nearest_image_Å": 12.6, "means_over_directions_in_r²SCAN": {"optical_permittivity": 3.78, "static_permittivity": 11.0, "mean_longitudinal_optical_phonon_meV": 80}, "masses_of_one_band_and_valley_in_HSE06": {"electron": {"density_of_states": 0.27, "harmonic_mean": 0.27}, "hole": {"density_of_states": 3.7, "harmonic_mean": 3.6}}}, "notes_on_the_results": {"notes_with_values_in_HSE06_unless_they_name_another_method": ["v_Ga–v_O(+1) is never the lowest charge (a negative U), by at least 0.24 eV: +2 and 0 are equal at 1.18 eV from the valence band's edge.", "In HSE06 and DD-r²SCAN the carrier changes its orbital on the defect between the minima. The curves keep to one orbital, so barriers beyond that change are less sure."]}, "run_times": ["HSE06 relaxation and search for lower electronic states in our DFT code, 3 runs (168 atoms): 28 to 43 s each on one H100.", "HSE06 in our DFT code: both charges' relaxations, the points of both curves, and the searches for lower electronic states (168 atoms): 264 s on one H100.", "HSE06 relaxation of the perfect supercell, and band edges in the primitive cell, in our DFT code (170 atoms): 19 s on one H200.", "HSE06 electron–phonon couplings with the band edges in our DFT code (168 atoms): 263 s on one H100.", "DD-r²SCAN in our DFT code: both charges' relaxations, the points of both curves, and the searches for lower electronic states (168 atoms): 380 s on one H100.", "DD-r²SCAN relaxation of the perfect supercell, and band edges in the primitive cell, in our DFT code (170 atoms): 17 s on one H200.", "HISS in our DFT code: both charges' relaxations, the points of both curves, and the searches for lower electronic states (168 atoms): 417 s on one H100.", "HISS relaxation of the perfect supercell, and band edges in the primitive cell, in our DFT code (170 atoms): 51 s on one H200.", "r²SCAN in our DFT code: both charges' relaxations, the points of both curves, and the searches for lower electronic states (168 atoms): 1,361 s on 32 vCPUs (AMD EPYC 9755).", "r²SCAN relaxation of the perfect supercell, and band edges in the primitive cell, in our DFT code (170 atoms): 20 s on 32 vCPUs (AMD EPYC)."]}